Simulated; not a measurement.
{"formula": "VNi7", "space_group": "Fm-3m", "property": "optical response and colour of a metal", "method": {"name": "r²SCAN", "program": "dft", "known_error": "In our tests on 21 metals, its reflectance near 633 nm missed the measured one by 4 percentage points in the median, but by 19 to 28 in copper, TiN and AuAl₂, and in an earlier test by 38 in VN."}, "notes": ["The spectrum is that of independent particles, without local fields or spin–orbit coupling. The free electrons' damping isn't calculated, but taken as 0.1 eV. The transitions between bands are smeared by 0.1 eV, and their lifetimes, which would smooth peaks and dips, are left out.", "A reflectance is a flat surface's at normal incidence, and the colour is that of its mirror reflection in daylight. They and ε are means over polarisations. The film is free-standing and has that mean ε, and the sunlight is AM1.5G. The sphere is far smaller than the wavelength, and a value for a range is a mean over photon energy.", "These are the figures of the magnetic order that is given, and can change much with that order. The plasma energy and colour can be far off if the moments are false.", "The lowest plasmon is taken as the first energy at which ε₁ rises through zero with an ε₂ under 2, or under 5 if that zero is sharp. The strongest peak of energy loss can lie far higher. Over 8 eV ε₁ often grazes zero, so the plasmon can be many eV wide, and another zero could have counted. Its energy hasn't been tested against measurement.", "The remaining notes are on the crystal's structure and ground state.", "r²SCAN can give a metal moments that are too large, or that the real one lacks, and can choose the wrong order."], "structure": {"cell": {"a": 7}, "sites": [["V", "4a", 0, 0, 0], ["Ni", "4b", 0.5, 0.5, 0.5], ["Ni", "24d", 0, 0.25, 0.25]], "relaxed_in": "r²SCAN", "starting_structure": "a calculated one from the Alexandria database"}, "values": {"unscreened_plasma_energy_of_free_electrons_eV": 3.46, "lowest_plasmon_eV": 10.75, "interband_onset_eV": null, "reflectance_percent": {"450 nm": 67, "550 nm": 69, "633 nm": 72, "650 nm": 74}, "permittivity_at_633_nm": {"ε1": -18, "ε2": 29}, "interband_ε2": {"0.5 eV": 104, "0.75 eV": 112, "1 eV": 75, "1.25 eV": 59, "1.5 eV": 52, "2 eV": 28, "3 eV": 15, "5 eV": 5.0}, "plasmonic_quality_−ε1/ε2_at_633_nm": 0.62, "colour_CIELAB": {"L*": 86, "a*": 2, "b*": 1, "C*": 2}, "sunlight_absorbed_by_an_opaque_piece_percent": 29, "daylight_through_a_10_nm_film_percent": 14, "absorption_of_a_small_sphere_in_water_um2_per_um3": {"400 to 700 nm": 10, "700 to 1350 nm": 2.5}, "mean_interband_ε2_from_800_to_2500_nm": 79}, "ground_state": {"method": "r²SCAN", "program": "dft", "energy_above_hull_meV_per_atom": 65, "magnetic_order": "ferrimagnetic"}, "notes_on_the_results": {"notes": ["The mean ε₁ first rises through zero at 0.35 eV, but with an ε₂ of 139 that is too damped to count as a plasmon. The lowest zero that is sharp, or has little loss, is the plasmon at 10.75 eV.", "Up to 8 eV, the mean ε₂ of the transitions between bands has a local peak of 6.6 at 6.2 eV. It is already over 1 at 0.3 eV, the lowest energy that is looked at, so no onset is given. A clear window, in which it stays under 1 just above the plasmon, is looked for only where the plasmon lies under 5 eV.", "The absorption of a small sphere of it in water has no strong, clear peak between 0.5 and 5 eV, but rises to 106 μm² per μm³ by 5 eV. The sphere's plasmon needs ε₁ near −3.5 and a small ε₂."]}, "run_times": {"this_property": ["r²SCAN single point with independent-particle optics (8 atoms, 1,024 k-points, 141 bands, k·p interpolation between the k-points, spin-polarised): 94 s on 4 vCPUs (AMD EPYC)."]}}